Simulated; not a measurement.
{"formula": "CaCu2", "space_group": "Imma", "property": "optical response and colour of a metal", "method": {"name": "r²SCAN", "program": "dft", "known_error": "In our tests on 21 metals, its reflectance near 633 nm missed the measured one by 4 percentage points in the median, but by 19 to 28 in copper, TiN and AuAl₂, and in an earlier test by 38 in VN."}, "notes": ["The spectrum is that of independent particles, without local fields or spin–orbit coupling. The free electrons' damping isn't calculated, but taken as 0.1 eV. The transitions between bands are smeared by 0.1 eV, and their lifetimes, which would smooth peaks and dips, are left out.", "A reflectance is a flat surface's at normal incidence, and the colour is that of its mirror reflection in daylight. They and ε are means over polarisations. The film is free-standing and has that mean ε, and the sunlight is AM1.5G. The sphere is far smaller than the wavelength, and a value for a range is a mean over photon energy. The dip is the lowest clear local minimum from 390 to 750 nm, and its place is only rough.", "r²SCAN puts the filled d bands of Cu too high, so any transitions from them begin too low, in a true metal by some tenths of an eV.", "The lowest plasmon is taken as the first energy at which ε₁ rises through zero with an ε₂ under 2, or under 5 if that zero is sharp. The strongest peak of energy loss can lie far higher."], "values": {"unscreened_plasma_energy_of_free_electrons_eV": 5.07, "least_unscreened_plasma_energy_over_polarisations_eV": 4.55, "polarisation_of_plasmon_and_onset": "along a", "lowest_plasmon_eV": 7.57, "interband_onset_eV": null, "reflectance_percent": {"450 nm": 54, "550 nm": 67, "633 nm": 65, "650 nm": 65}, "permittivity_at_633_nm": {"ε1": -9.8, "ε2": 17}, "dip_in_reflectance": {"wavelength_nm": 720, "reflectance_percent": 62}, "interband_ε2": {"0.5 eV": 46, "0.75 eV": 44, "1 eV": 25, "1.25 eV": 21, "1.5 eV": 20, "2 eV": 16, "3 eV": 7.7, "5 eV": 3.7}, "plasmonic_quality_−ε1/ε2_at_633_nm": 0.56, "colour_CIELAB": {"L*": 85, "a*": -3, "b*": 10, "C*": 11}, "sunlight_absorbed_by_an_opaque_piece_percent": 34, "daylight_through_a_10_nm_film_percent": 32, "width_of_hyperbolic_range_eV": 0.0, "absorption_of_a_small_sphere_in_water_um2_per_um3": {"400 to 700 nm": 25, "700 to 1350 nm": 5.7}, "mean_interband_ε2_from_800_to_2500_nm": 31}, "structure": {"cell": {"a": 4.302, "b": 6.996, "c": 7.253}, "sites": [["Ca", "4e", 0, 0.25, 0.0507], ["Cu", "8h", 0, 0.0651, 0.6629]], "relaxed_in": "r²SCAN", "starting_structure": "a calculated one from the Open Quantum Materials Database"}, "ground_state": {"method": "r²SCAN", "program": "dft", "energy_above_hull_meV_per_atom": 21, "magnetic_order": "none"}, "notes_on_the_results": {"notes": ["The free electrons' plasma energy is 5.07 eV (5.6 along a, 4.5 along b and 5.0 along c). The plasmon is given for light polarised along a, where the crystal conducts best. With the transitions between bands, the lowest plasmon lies at 7.57 eV, where that polarisation's ε₁ rises through zero and ε₂, with the free electrons' part, is 1.6. By axis, the lowest plasmons are: 7.57 eV along a, none under 8 eV along b and none under 8 eV along c.", "For light polarised along a, the ε₂ of the transitions between bands is already over 1 at 0.3 eV, the lowest energy that is looked at, so no onset is given. A clear window, in which it stays under 1 just above the plasmon, is looked for only where the plasmon lies under 5 eV.", "At 633 nm, by axis, ε is −13 + 13i along a, −5.8 + 19i along b and −11 + 19i along c. Depending on the polarisation, it reflects 71% along a, 60% along b and 66% along c, a contrast of 11 points.", "The absorption of a small sphere of it in water has no strong, clear peak between 0.5 and 5 eV, but rises to 142 μm² per μm³ by 5 eV. The sphere's plasmon needs ε₁ near −3.5 and a small ε₂.", "From 7.58 eV to 8 eV, the highest that is looked at, ε₁ is negative for one polarisation and positive for another. But to count as hyperbolic it has to be larger in size than ε₂ in both, and no such range is 0.05 eV wide. Within that stretch it comes nearest at 7.80 eV, where ε is 0.25 + 1.7i along a, −0.37 + 1.9i along b and −0.26 + 1.3i along c."]}, "run_times": {"this_property": ["r²SCAN single point with independent-particle optics (6 atoms, 576 k-points, 288-point k-mesh for the optics, 92 bands, k·p interpolation between the k-points): 75 s on 4 vCPUs (AMD EPYC)."]}}